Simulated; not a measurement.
{"formula": "BiCuPdSe3", "space_group": "P2_12_12_1", "property": "point defect", "of": {"defect": "Pd on Bi's site"}, "method": {"name": "HSE06 supercell at one k-point, with the atoms held where r²SCAN left them after a search in PBEsol, and corrected for its size", "program": "VASP 6.6.1, with our DFT code for the band gap and the permittivities, our DFT code for the step to the valence-band top, and pydefect 0.10.1 for the correction", "known_error": "This sort of defect wasn't checked systematically, but donors' levels deeper than 0.1 eV were 0.3 eV from measured ones on average, and anion vacancies' 0.5 eV. Any check of this hybrid's levels against measurement, here or in the notes, used r²SCAN's step from the supercell's highest filled level to the valence-band top. None was repeated with the hybrid's own step, which is used here. That step is calculated in our DFT code, and is taken to be the same in VASP."}, "notes": ["Charges from +1 to −3 were calculated, in a supercell of 48 atoms whose images lie 9.5 Å apart. There, at one mean-value k-point, away from Γ, VASP relaxed 23 defect structures with PBEsol, and then, with r²SCAN, the best at each charge that the defect held. A relaxation stops, often at its first step in the second functional, once it is predicted to gain under 4 meV more in the first or 8 meV in the second, and that gain is counted. One that runs out of steps may have up to 50 meV left. The size correction (after Kumagai and Oba) uses a static permittivity of 29 to 35 by axis, from our DFT code's perturbation theory with r²SCAN. That functional gives this crystal a direct gap of only 0.53 eV, so the permittivity is a rough one, from a coarse k-mesh that avoids the points of high symmetry.", "Each charge's spin was chosen at a k-point that splits degenerate levels, and in PBEsol unless another came close there, so a higher one may be the true one. Only the nearest neighbours are listed, so longer bonds may be left out.", "The remaining notes are on the crystal's structure and ground state.", "r²SCAN puts Cu's and Ag's filled d levels too high, so such a compound's gap is typically 0.6 to 1.1 eV too narrow, and can close."], "caution": "Some of these results are doubtful; see the notes after them.", "values": {"host_band_gap_eV": 1.0, "stable_charges": [1, 0, -1], "further_charges_may_be_stable": true, "transition_levels": [{"charges": "+1/0", "above_valence_band_eV": 0.15, "below_conduction_band_eV": 0.85}, {"charges": "0/-1", "above_valence_band_eV": 0.79, "below_conduction_band_eV": 0.21}]}, "structure": {"cell": {"a": 5.125, "b": 8.054, "c": 13.437}, "sites": [["Bi", "4a", 0.0879, 0.1216, 0.1326], ["Cu", "4a", 0.0301, 0.1147, 0.4393], ["Pd", "4a", 0.0068, 0.6342, 0.7503], ["Se", "4a", 0.2284, 0.1331, 0.9124], ["Se", "4a", 0.2331, 0.6331, 0.9142], ["Se", "4a", 0.2463, 0.3822, 0.7026]], "relaxed_in": "r²SCAN", "starting_structure": "a measured one from the Crystallography Open Database"}, "ground_state": {"method": "r²SCAN", "program": "our DFT code", "energy_above_hull_meV_per_atom": 0, "magnetic_order": "none"}, "notes_on_the_results": {"notes": ["VASP then ran HSE06 on five of the defect's structures and on the perfect cell, with the atoms held. Those are the states that were stable in r²SCAN or might become so, with any other spin that lay lowest in PBEsol but that neither of the two could hold, and the hybrid hasn't tested any other charge. The valence-band top is the perfect cell's highest level, moved by HSE06's own step from its k-point to the true top, and the gap of 1.0 eV is HSE06's by our DFT code. These values leave out spin–orbit coupling, which narrows the ground state's gap by 0.09 eV. The step from the perfect cell's highest filled level to the valence-band top is 0.14 eV, by two HSE06 runs in our DFT code on r²SCAN's structures: the perfect supercell at its one k-point, and the crystal's own cell on a k-mesh. Having only one k-point shifts that level, usually downwards through the exact exchange, and counting the step from it cancels that error.", "A carrier is widely spread in the hybrid. In so small a cell its exchange with itself and the size correction then make its level too deep, so that isn't settled.", "A charge of −2 isn't counted, since its last carriers are probably the band's own, which only so small a cell holds near the defect.", "As the Fermi level rises through the gap, the defect's charge seems to go from +1 to 0, then −1, then −2. (+1/0) lies 0.15 eV above the valence-band top and 0.85 eV below the conduction-band bottom. (0/−1) lies 0.79 eV above the valence-band top and 0.21 eV below the conduction-band bottom. (−1/−2) isn't settled, and came out 0.98 eV above the valence-band top and 0.02 eV below the conduction-band bottom.", "Counting from the valence-band top, the study from r²SCAN's energies, in the same gap, has (+1/0) at 0.52 eV; (0/−1) at 0.84 eV. Not all of that study's levels are settled.", "At a charge of −1, with two unpaired electrons and 43% of the atoms' spin on one Pd, it has 4 Se at 2.48 to 2.67 Å, where Bi had 4 Se at 2.77 to 3.05 Å and 2 Pd at 3.27 to 3.37 Å (of which 2 Pd are now 4.03 to 4.07 Å away), and lies 0.8 Å off the site. At a charge of −2, with one unpaired electron and 53% of the atoms' spin on two Pd and one Bi, it has 4 Se at 2.44 to 2.59 Å, where Bi had 4 Se at 2.77 to 3.05 Å and 2 Pd at 3.27 to 3.37 Å (of which 2 Pd are now 4.31 to 4.34 Å away), and lies 1.1 Å off the site. At a charge of 0, with one unpaired electron and 59% of the atoms' spin on one Pd, two Se and one Cu, it has 4 Se at 2.44 to 2.56 Å, where Bi had 4 Se at 2.77 to 3.05 Å and 2 Pd at 3.27 to 3.37 Å (of which 2 Pd are now 4.17 to 4.25 Å away), and lies 1.0 Å off the site. At a charge of +1, it has 4 Se at 2.44 to 2.54 Å, where Bi had 4 Se at 2.77 to 3.05 Å and 2 Pd at 3.27 to 3.37 Å (of which 2 Pd are now 4.13 to 4.18 Å away), and lies 0.9 Å off the site.", "At a charge of −2 a carrier has a wide orbital, which in so small a cell gains up to 0.12 eV too much by exchange with itself, so it may be bound that much less.", "Where Pd has a partly filled d or f shell, its levels are less sure, since its structures and spins come from semilocal functionals, and a hybrid too can misplace such a shell. This method has missed carriers that trap themselves on low-spin Co in its oxides, so it may miss one on Pd here, and a level near a band edge may in truth be deeper. That near the conduction-band bottom, and at so high a charge, (−1/−2) may not lie in the gap at all, given the error of the correction for the cell's size.", "The remaining notes are on the crystal's structure and ground state.", "The ground state's band edges weren't searched for again with spin–orbit coupling, so its gap with that may be too wide."]}, "run_times": {"this_property": ["Our DFT code, HSE06 single point with band energies (24 atoms, 30 k-points, bands at 9 k-points): 12 min on 32 vCPUs (AMD EPYC).", "Our DFT code, r²SCAN single point with band energies (24 atoms, 54 k-points, bands at 4 k-points): 23 s on 16 vCPUs (AMD EPYC).", "Our DFT code, r²SCAN DFPT permittivity and Born charges with their ground state (24 atoms, 30 k-points): 36 min on 16 vCPUs (AMD EPYC).", "Our DFT code, r²SCAN DFPT Γ-point phonons with their ground state (24 atoms, 30 k-points): 6.2 h on 16 vCPUs (AMD EPYC).", "pydefect, finite-size charge corrections, 28 runs: 2 to 3 s each on 4 vCPUs, summing to 63 s.", "Our DFT code, HSE06 single point of the perfect supercell for the step to the valence-band top (48 atoms, 1 k-point): 34 s on 16 vCPUs (Intel Xeon).", "Our DFT code, HSE06 single point with band edges for the step to the valence-band top (24 atoms, 30 k-points): 3.1 min on 16 vCPUs (Intel Xeon).", "Its runs, timed or not, include those on the perfect crystal, and the semilocal search for the defect's structures."]}}